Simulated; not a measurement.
{"formula": "Bi2MnRhO8", "space_group": "Cmmm", "property": "magnetic moments under pressure", "method": {"name": "r²SCAN, from cells of slightly less and more volume with the shape and atoms relaxed, at 0 K", "program": "dft", "known_error": "In our tests of r²SCAN on three strongly magnetic metals, the net moment's fall with pressure was within 12% of the measured one in two of them, but three times too small in YFe₂, and in 29 crystals whose d ln m/d ln V was 1 or more, another meta-GGA found no magnetic order in half, and typically differed by a factor of two in the rest."}, "notes": ["The values leave out spin–orbit coupling.", "The remaining notes are on the crystal's structure and ground state.", "Without a U, r²SCAN can turn an insulating oxide or halide with moments into a metal.", "r²SCAN can give a metal moments that are too large, or that the real one lacks, and can choose the wrong order."], "structure": {"cell": {"a": 6.71, "b": 6.684, "c": 6.482}, "sites": [["Bi", "4k", 0, 0, 0.248], ["Mn", "2b", 0.5, 0, 0], ["Rh", "2c", 0.5, 0, 0.5], ["O", "4g", 0.2128, 0, 0], ["O", "4h", 0.2046, 0, 0.5], ["O", "8n", 0, 0.323, 0.2383]], "relaxed_in": "r²SCAN", "starting_structure": "a calculated one from the Alexandria database"}, "values": {"log_moment_slope_with_log_volume": 0.48, "hydrostatic_bulk_modulus_GPa": 179}, "ground_state": {"method": "r²SCAN", "program": "dft", "energy_above_hull_meV_per_atom": 169, "magnetic_order": "antiferromagnetic"}, "notes_on_the_results": {"notes": ["With 2% less and more volume (steps of 0.02 in ln V), and the shape and atoms relaxed, in the same magnetic order, the pressure changes by +3.76 and −3.40 GPa, which is a bulk modulus of 179 GPa. Each 1% of volume changes a by 0.35%, b by 0.44% and c by 0.21%.", "The integral of the spin density's size, which is 0.31 μB per atom, changes by −0.94% when squeezed and by +0.97% when stretched, so d ln m/d ln V is 0.48."]}, "run_times": {"this_property": ["r²SCAN relaxation in a fixed cell, 6 runs (24 atoms, 336 k-points, spin-polarised): from 41 s (3 steps) to 2.0 min (4 steps) on 16 vCPUs, summing to 7.9 min."]}}